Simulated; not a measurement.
{"formula": "Pr3Tl", "space_group": "Pm-3m", "property": "electron–phonon coupling and superconductivity", "method": {"name": "An attempt at harmonic phonons and their coupling to the electrons by linear response in r²SCAN, without spin–orbit coupling, and then at the isotropic Eliashberg equations, with an assumed μ* of 0.13, the conventional value (arXiv:cond-mat/9604124), which we take at the phonons' root mean square energy", "program": "our DFT code", "known_error": "In our tests on 39 superconductors it gave 0.3 to 5.5 times the measured transition temperature, and typically 1.3 times, on 20 its λ was typically 1.5 times the value inferred from experiment, and a few metals that hardly superconduct, or don't, got transitions of up to 12 K, but no crystal in those tests has 4f moments."}, "notes": ["The remaining notes are on the crystal's structure and ground state.", "Pr is calculated as trivalent, with its 4f electrons held in the core, so their moment and levels are left out. Its PAW file is pslibrary's, regenerated with an added f projector that was set by agreement with VASP.", "The ground state's values with spin–orbit coupling are our DFT code's without it, plus the changes that VASP finds in r²SCAN, since our DFT code can't add it with our PAW files that hold 4f electrons in the core."], "caution": "Some of these results are doubtful; see the notes after them.", "values": {"electron_phonon_coupling_lambda": null, "superconducting_temperature_without_4f_moments_K": null}, "structure": {"cell": {"a": 5.028}, "sites": [["Pr", "3c", 0, 0.5, 0.5], ["Tl", "1a", 0, 0, 0]], "relaxed_in": "r²SCAN", "starting_structure": "a measured one from the Crystallography Open Database"}, "ground_state": {"method": "r²SCAN", "program": "our DFT code", "energy_above_hull_meV_per_atom": 7, "magnetic_order_without_4f_moments": "ferromagnetic", "kind_of_order_is_decided_in_this_method": false}, "notes_on_the_results": {"notes": ["No value is given. The ground state has moments, which a run in PBEsol didn't keep, and this calculation is of the crystal without them.", "The run's numbers follow all the same. They may be far off.", "Our DFT code relaxed the crystal again in r²SCAN, where its volume is 0.5% smaller. Linear response gave its harmonic phonons and their coupling to the electrons, on a mesh that stands for a supercell 15 Å wide. The electrons' smearing of 0.4 eV, with which the phonons were calculated, can hide a weak charge-density wave. For the sums over the Fermi surface, the phonons and their coupling were interpolated onto a much denser mesh.", "Coupling: λ = 1.83, with 1.52 states per eV per atom at r²SCAN's Fermi level. The density of states is averaged over much less than 0.1 eV, and a mean over that range differs from it. The phonons that couple have a logarithmic mean of 6.8 meV and a root mean square of 7.6 meV, so λ⟨ω²⟩ = 107 meV². That product goes inversely as the mass of the atoms that move, so it weighs light atoms most, and compares the strength of scattering only between crystals of like masses. The highest phonon is 16.9 meV.", "Phonons under 6.4 meV give half of λ. By wavevector, the 44% of the zone that couples most strongly gives half. The three lowest of the 12 branches give 41%. By the atoms that move, Pr gives 1.48 and Tl gives 0.34.", "Transition: the isotropic Eliashberg equations give 10.8 K with an assumed repulsion of μ* = 0.13 at the phonons' root mean square energy, 12.0 K with 0.10 and 9.7 K with 0.16. McMillan's formula gives 9.8 K, and Allen and Dynes's 11.1 K.", "The anisotropic equations, which let the gap vary over the Fermi surface as it can in a clean crystal, and follow the density of states away from the Fermi level, give 11.1 K. At a quarter of that temperature, the middle 90% of the states at the Fermi level have gaps of 1.84 to 2.45 meV, a spread of 27% of their mean.", "The coupling makes the electrons 1 + λ = 2.83 times as heavy, and with that their heat capacity over the temperature is γ = 40.44 mJ/(mol K²) per formula unit. The bands alone give a plasma energy of E = 3.8 eV and a Fermi speed of v = 0.34 × 10⁶ m/s, in the mean over directions. Without defects, the London penetration depth is then ħc√(1 + λ)/E = 88 nm. Mitrović's fit gives a superconducting gap of Δ = 2.15 meV for the isotropic transition, and so a coherence length of ħv/(πΔ(1 + λ)) = 11.6 nm.", "With an eighth of the points on the mesh for the Fermi surface, λ comes out within 1%, and the transition within 0.1 K. The full mesh's density of states is within 3% of the converged one. The phonons' own mesh wasn't refined. The phonons were calculated directly at none of the wavevectors that would double the primitive cell, so an instability there could be missed.", "Its λ is over 1.3, and one so large is often overstated. In our test, three compounds with one got about two to four times the λ that measurements give. The Fermi level lies on a narrow peak, where the density of states is 27% above its mean over about 0.2 eV either way. The smeared phonons don't feel that peak, and scattering would wash it out, so λ may be too high. The 4f moments of Pr, which would break the pairs and could remove any transition, are left out. Spin–orbit coupling is left out, which may matter with Tl.", "The remaining notes are on the crystal's structure and ground state.", "Its volume ends 6% larger than in the measured structure from which it began, which is beyond the usual error.", "Only estimates put some other structures of this formula higher, so one may still be lower. They rest partly on a stored DFT result in VASP's r²SCAN, shifted by a fit to the scale of our DFT code's r²SCAN, and partly on a structure that a learned potential relaxed, and DFT didn't.", "The magnetic order is undecided, since the lowest states are too close to rank with confidence. DFT often gives a metal weak moments, outside its 4f shells, that the real one lacks, so this one's may not be real. In the real crystal, ordered 4f spins can induce such weak moments, and set their order."]}, "run_times": {"this_property": ["Our DFT code, r²SCAN single point (4 atoms, 5×5×5 k-mesh): 4 s on 4 vCPUs (Intel Xeon).", "Our DFT code, r²SCAN relaxation (4 atoms, 500 k-points, 4 steps): 8 s on 4 vCPUs (Intel Xeon).", "Our DFT code, r²SCAN relaxation (4 atoms, 13×13×13 k-mesh, 3 steps): 6 s on 16 vCPUs (AMD EPYC).", "Our DFT code, r²SCAN DFPT electron–phonon coupling with its ground state, Boltzmann resistivity and Eliashberg equations (4 atoms, 9×9×9 k-mesh, 3×3×3 q-mesh, 20×20×20 fine k- and q-mesh): 4.2 min on 16 vCPUs (AMD EPYC).", "Together these used 69 vCPU-minutes."]}}